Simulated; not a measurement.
{"formula": "HgCdZnF6", "space_group": "P-31c", "property": "band gap", "method": {"name": "HSE06, without phonons or spin–orbit coupling, but for the values that name the coupling", "program": "dft"}, "notes": ["The change that spin–orbit coupling makes to the gap is from HSE06 made self-consistent with it."], "structure": {"cell": {"a": 5.623, "c": 9.17}, "sites": [["Hg", "2c", "1/3", "2/3", 0.25], ["Cd", "2b", 0, 0, 0], ["Zn", "2d", "2/3", "1/3", 0.25], ["F", "12i", 0.0378, 0.3564, 0.6295]], "relaxed_in": "r²SCAN", "starting_structure": "a calculated one from the Alexandria database"}, "values": {"band_gap_eV": 4.06, "gap_type": "direct", "valence_top_at": "Γ", "conduction_bottom_at": "Γ", "least_direct_gap_eV": 4.06, "band_gap_with_spin_orbit_eV": 3.9, "least_direct_gap_with_spin_orbit_eV": 3.9}, "ground_state": {"method": "r²SCAN", "program": "dft", "energy_above_hull_meV_per_atom": 53, "band_gap_eV": 2.6, "band_gap_with_spin_orbit_eV": 2.49, "magnetic_order": "none"}, "notes_on_the_results": {"on_the_method": {"known_error": "In our tests on ten ionic halides to which it gave 4 to 6 eV, HSE06 was 1.1 to 2.6 eV narrower than the measured band gap."}}, "run_times": {"this_property": ["HSE06 single point with band energies (18 atoms, 48 k-points, bands at 2 k-points): 42 s on 16 vCPUs (Intel Xeon).", "HSE06 single point (18 atoms, 18 k-points): 19 s on 16 vCPUs (Intel Xeon).", "HSE06+SOC single point (18 atoms, 18 k-points): 43 s on 16 vCPUs (AMD EPYC).", "Together these used 28 vCPU-minutes."]}}